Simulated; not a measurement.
{"formula": "HfPd", "space_group": "Cmcm", "property": "optical response and colour of a metal", "method": {"name": "r²SCAN", "program": "dft", "known_error": "In our tests on 21 metals, its reflectance near 633 nm missed the measured one by 4 percentage points in the median, but by 19 to 28 in copper, TiN and AuAl₂, and in an earlier test by 38 in VN."}, "notes": ["The spectrum is that of independent particles, without local fields or spin–orbit coupling. The free electrons' damping isn't calculated, but taken as 0.1 eV. The transitions between bands are smeared by 0.1 eV, and their lifetimes, which would smooth peaks and dips, are left out.", "A reflectance is a flat surface's at normal incidence, and the colour is that of its mirror reflection in daylight. They and ε are means over polarisations. The film is free-standing and has that mean ε, and the sunlight is AM1.5G. The sphere is far smaller than the wavelength, and a value for a range is a mean over photon energy.", "The lowest plasmon is taken as the first energy at which ε₁ rises through zero with an ε₂ under 2, or under 5 if that zero is sharp. The strongest peak of energy loss can lie far higher. Over 8 eV ε₁ often grazes zero, so the plasmon can be many eV wide, and another zero could have counted. Its energy hasn't been tested against measurement."], "values": {"unscreened_plasma_energy_of_free_electrons_eV": 3.61, "least_unscreened_plasma_energy_over_polarisations_eV": 3.45, "polarisation_of_plasmon_and_onset": "along a", "lowest_plasmon_eV": 12.86, "interband_onset_eV": null, "reflectance_percent": {"450 nm": 45, "550 nm": 53, "633 nm": 54, "650 nm": 55}, "permittivity_at_633_nm": {"ε1": -2.8, "ε2": 17}, "interband_ε2": {"0.5 eV": 53, "0.75 eV": 55, "1 eV": 45, "1.25 eV": 34, "1.5 eV": 29, "2 eV": 17, "3 eV": 9.6, "5 eV": 11}, "plasmonic_quality_−ε1/ε2_at_633_nm": 0.17, "colour_CIELAB": {"L*": 78, "a*": -1, "b*": 8, "C*": 8}, "sunlight_absorbed_by_an_opaque_piece_percent": 42, "daylight_through_a_10_nm_film_percent": 29, "width_of_hyperbolic_range_eV": 0.0, "absorption_of_a_small_sphere_in_water_um2_per_um3": {"400 to 700 nm": 19, "700 to 1350 nm": 4.7}, "mean_interband_ε2_from_800_to_2500_nm": 43}, "structure": {"cell": {"a": 3.299, "b": 10.302, "c": 4.349}, "sites": [["Hf", "4c", 0, 0.142, 0.25], ["Pd", "4c", 0, 0.4108, 0.25]], "relaxed_in": "r²SCAN", "starting_structure": "a calculated one from the Materials Project"}, "ground_state": {"method": "r²SCAN", "program": "dft", "energy_above_hull_meV_per_atom": 0, "magnetic_order": "none"}, "notes_on_the_results": {"notes": ["The free electrons' plasma energy is 3.61 eV (3.9 along a, 3.5 along b and 3.5 along c). The plasmon is given for light polarised along a, where the crystal conducts best. That polarisation's ε₁ first rises through zero at 0.44 eV, but with an ε₂ of 88 that is too damped to count as a plasmon. The lowest zero that is sharp, or has little loss, is the plasmon at 12.86 eV.", "Up to 8 eV, the mean ε₂ of the transitions between bands has local peaks of 55 at 0.7 eV and 12 at 4.8 eV. For light polarised along a, the ε₂ of the transitions between bands is already over 1 at 0.3 eV, the lowest energy that is looked at, so no onset is given. A clear window, in which it stays under 1 just above the plasmon, is looked for only where the plasmon lies under 5 eV.", "At 633 nm, by axis, ε is −7.2 + 19i along a, −1.7 + 16i along b and 0.54 + 15i along c. Depending on the polarisation, it reflects 61% along a, 52% along b and 48% along c, a contrast of 13 points.", "Between 0.5 and 5 eV, a small sphere of it in water absorbs with its most prominent peak at 3.32 eV, where its cross-section for each volume is 30 μm² per μm³ and ε is −0.68 + 6.7i for the polarisation that absorbs most. By 5 eV that cross-section has risen further, to 47. The sphere's plasmon needs ε₁ near −3.5 and a small ε₂.", "From 2.45 eV to 3.37 eV, ε₁ is negative for one polarisation and positive for another, and that is the widest of several such stretches. But to count as hyperbolic it has to be larger in size than ε₂ in both, and no such range is 0.05 eV wide. Within that stretch it comes nearest at 2.80 eV, where ε is −4.7 + 11i along a, −1.3 + 8.4i along b and 6.2 + 9.5i along c."]}, "run_times": {"this_property": ["r²SCAN single point with independent-particle optics (4 atoms, 756 k-points, 378-point k-mesh for the optics, 88 bands, k·p interpolation between the k-points): 51 s on 4 vCPUs (AMD EPYC)."]}}